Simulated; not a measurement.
{"material": "amorphous SiO₂/largely crystalline HfO₂ with an oxide layer of 75% Zr and 25% P", "family": "dipole layers between amorphous silica and largely crystalline hafnia", "design": {"dopant": "P", "codopant": "Zr", "share": 75}, "added_cations_1e14_per_cm2": {"P": 1.81, "Zr": 5.44}, "method": "Learned potentials made this structure. NEP89 quenched the two films, and PET-MAD relaxed them, and then, with every mass set to 25 u, melted the middle of the stack at 5000 K, held it at 3200 K for 4.5 ps, cooled it to 1400 K in 9 ps and then to 100 K, and relaxed it. r²SCAN at 500 eV (PAW, Γ point, dipole correction) then relaxed it for up to 12 steps, towards 0.12 eV/Å. Atoms tagged 0 stayed where the potentials put them, and those tagged 2 moved as one body. The undoped stacks' and crystalline oxides' values were calculated beforehand in the DFT code, with the same PAW files. A threshold shift is the vacuum step of a blank, which is the same stack with a layer of HfO₂, less this stack's. In trials with P alone, no chain of bonds joined the silica to the hafnia in 3 of 16 cells. The shift of such a cell is that of two separate faces with the oxide between them, and not of a bonded gate stack.", "check_against_measurements": "This method missed its check: for six elements, differences between mean shifts were 0.32 V off, where 0.25 was allowed and predicting no change gives 0.44. That supports a large change's direction, and not its size. The other quantities are unchecked. No measured shift was compared for P. No measured shift was compared for Zr.", "limits": "There is no silicon channel, gate metal or fixed charge, and the layer was put at the interface by hand. The potentials have no explicit long-range electrostatics. PET-MAD's energies favour large dipoles more than r²SCAN's do, so it probably exaggerates differences between layers. The slab's free faces can set its gap. The melt's height is fixed by an assumed volume for each oxide, which the added thickness mostly repeats.", "note": "This is one small glass. Its step scatters from glass to glass by 0.6 to 1.2 V, depending on the layer, so only the mean of many is a prediction. A state's shares are as the DFT code divides it among the atoms, and another division would give other shares.", "zero_of_the_shifts": "The blank only adds HfO₂ to HfO₂, which should shift nothing, yet its vacuum step lies 0.26 ± 0.05 V from that of the stack with no layer, for an unknown cause. So the zero of these shifts is unsure by about that much, and those from the blank were mostly more negative than the measured ones. This layer's mean shift is negative from the blank and positive from the stack with no layer, so the calculation doesn't show which way it moves a threshold.", "threshold_shift_of_all_cells_V": {"mean": -0.114, "standard_error": 0.075, "cells": 125, "mean_from_the_stack_with_no_layer": 0.138}, "r2SCAN": {"vacuum_step_hafnia_less_silica_eV": -0.617, "slab_gap_eV": 4.44, "highest_filled_state_shares": {"O": 0.96, "Si": 0.0, "Hf": 0.03, "Zr": 0.02, "P": 0.0}, "lowest_empty_state_shares": {"O": 0.49, "Si": 0.14, "Hf": 0.34, "Zr": 0.03, "P": 0.0}, "threshold_shift_V": -0.399, "largest_force_left_eV_per_angstrom": 0.083, "dopants": {"P": {"effective_coordination_number": 3.93, "oxygen_bond_angstrom": 1.544, "share_of_its_oxygens_on_Si": 0.0, "share_of_its_oxygens_on_Hf": 0.38}, "Zr": {"effective_coordination_number": 5.31, "oxygen_bond_angstrom": 2.081, "share_of_its_oxygens_on_Si": 0.26, "share_of_its_oxygens_on_Hf": 0.48}}, "Si_O_Si_bridges": 43, "oxygens_on_one_Si": 9, "O_O_bonds": 0}, "structure_from_the_learned_potentials": {"cell_angstrom": [10.5, 10.5, 30.0], "elements": "O Si O O O Si Si Si Si O O Si O O O O Si O O O O O O Si O Si O O O O O Si O O O O Si O O Si O O Si O Si Si O O O Si Si Si Si O Si Si O Si O O O Si Si O O O O O O O O O O Hf O O O Hf Hf Hf O O O Hf O O O O Hf Hf Hf Hf O Hf Hf O O O O O Hf Hf O O O Hf Hf Hf O O O O O O O Hf O O O O O O O Hf O O Hf Hf Hf O O Hf O O O O Hf O O O O O O Hf O O Zr Zr O O Zr P O O O Zr Zr O O Zr O O P O O O O O O", "tags": "1001110111111100000110001101011101111010101110000101000111010000011100012222111221212111111121221122212122212222111211122112121221112211221122121111111111111111111111111", "positions_angstrom": [[2.718, 9.924, 12.421], [4.524, 10.298, 6.083], [1.972, 4.996, 6.629], [2.994, 10.485, 9.775], [4.175, 3.8, 11.15], [4.437, 2.662, 12.285], [3.104, 3.962, 7.199], [9.303, 5.332, 13.696], [5.913, 9.258, 11.405], [0.743, 8.309, 10.851], [5.703, 7.858, 15.26], [1.572, 2.295, 13.001], [4.33, 1.236, 11.508], [7.482, 3.047, 10.713], [4.598, 0.019, 7.721], [3.506, 0.895, 5.42], [0.924, 6.164, 7.094], [7.426, 4.479, 6.476], [9.435, 8.549, 8.793], [10.41, 5.922, 12.628], [6.719, 7.849, 11.553], [1.912, 10.171, 7.025], [0.801, 6.593, 8.663], [9.848, 1.529, 6.427], [0.962, 3.739, 12.708], [5.914, 6.374, 11.403], [3.828, 8.836, 5.859], [8.451, 1.61, 12.547], [4.62, 3.964, 6.532], [6.778, 0.074, 11.265], [2.057, 5.349, 10.898], [0.203, 7.823, 9.526], [3.237, 8.404, 8.378], [4.585, 6.231, 10.45], [3.472, 7.125, 16.72], [2.519, 5.789, 13.436], [2.861, 0.544, 11.262], [7.57, 10.186, 7.676], [5.523, 6.089, 12.93], [2.565, 8.672, 6.903], [3.286, 8.257, 14.406], [9.697, 3.078, 6.834], [7.521, 2.979, 12.347], [5.184, 9.268, 12.846], [3.728, 9.583, 13.609], [2.15, 1.126, 6.303], [9.974, 0.565, 7.74], [9.91, 5.659, 6.71], [6.497, 2.114, 7.063], [3.507, 4.985, 10.25], [7.138, 0.727, 6.493], [8.345, 0.244, 11.597], [8.919, 4.444, 7.182], [8.658, 4.427, 8.801], [4.135, 9.626, 9.006], [7.334, 4.308, 9.723], [5.195, 9.043, 10.001], [1.399, 5.272, 12.41], [6.092, 4.233, 8.678], [1.643, 1.561, 11.512], [2.488, 2.455, 7.199], [8.942, 10.105, 8.558], [6.124, 3.7, 7.135], [1.508, 7.546, 6.42], [8.492, 1.073, 5.648], [7.115, 5.554, 10.708], [8.974, 0.207, 10.099], [8.304, 6.561, 14.011], [3.309, 4.565, 8.664], [6.03, 0.002, 5.547], [0.724, 1.404, 5.57], [3.193, 2.58, 13.357], [3.69, 2.666, 22.762], [5.44, 3.783, 23.043], [0.193, 5.193, 22.562], [5.433, 5.154, 24.512], [9.968, 2.48, 17.21], [3.722, 10.254, 20.139], [7.27, 5.255, 20.426], [7.192, 1.2, 24.153], [7.19, 10.443, 22.571], [4.12, 8.962, 18.513], [1.939, 10.404, 24.525], [7.138, 10.485, 20.36], [7.187, 7.917, 22.754], [1.941, 9.628, 20.848], [8.924, 6.484, 20.855], [8.352, 9.249, 15.273], [0.07, 0.052, 20.462], [5.623, 7.621, 19.257], [0.281, 4.282, 16.792], [1.347, 1.4, 17.606], [3.678, 5.194, 22.562], [3.545, 5.013, 17.245], [8.943, 3.782, 23.046], [8.936, 5.156, 24.513], [5.59, 6.475, 20.857], [5.488, 3.921, 20.873], [8.945, 10.404, 24.523], [5.44, 10.404, 24.526], [5.437, 9.034, 23.053], [3.82, 5.224, 20.421], [3.687, 10.442, 22.569], [2.13, 9.525, 16.738], [0.192, 2.667, 22.764], [3.683, 6.445, 24.147], [1.94, 3.784, 23.05], [0.119, 5.272, 20.449], [0.192, 10.444, 22.565], [0.186, 7.918, 22.757], [5.444, 2.347, 24.573], [1.932, 7.597, 24.577], [2.985, 6.903, 19.758], [1.969, 3.138, 16.82], [7.222, 9.028, 19.026], [3.691, 1.197, 24.153], [9.973, 4.5, 18.662], [6.019, 10.273, 16.771], [5.759, 2.236, 17.008], [1.943, 2.346, 24.58], [5.438, 7.594, 24.575], [7.25, 3.724, 18.993], [0.485, 1.734, 19.404], [7.185, 6.447, 24.142], [4.347, 4.783, 15.519], [7.183, 5.193, 22.558], [9.015, 7.899, 19.39], [8.938, 9.035, 23.049], [0.192, 1.195, 24.153], [0.361, 6.942, 19.353], [5.416, 9.166, 20.863], [9.021, 2.654, 19.041], [7.194, 2.668, 22.759], [8.933, 7.596, 24.574], [8.753, 1.213, 20.498], [1.925, 4.407, 20.887], [1.936, 9.035, 23.05], [3.685, 7.917, 22.763], [2.945, 0.901, 18.722], [5.403, 1.11, 20.122], [1.937, 5.155, 24.524], [8.941, 2.347, 24.58], [0.005, 0.097, 16.5], [0.186, 6.448, 24.147], [10.458, 9.398, 18.918], [8.72, 9.699, 12.784], [9.419, 0.328, 14.551], [5.454, 2.776, 19.003], [9.012, 3.917, 20.897], [1.637, 5.657, 17.479], [4.344, 9.088, 16.276], [0.709, 9.241, 16.066], [7.545, 1.158, 18.26], [3.706, 3.716, 18.897], [8.344, 4.145, 13.064], [7.335, 8.208, 14.075], [4.155, 6.369, 14.395], [8.91, 9.222, 20.958], [0.585, 1.513, 14.008], [1.938, 7.64, 18.188], [7.424, 6.615, 18.873], [7.794, 1.299, 15.698], [6.796, 1.089, 16.843], [0.503, 9.304, 14.571], [4.052, 0.041, 14.854], [4.952, 5.781, 18.491], [0.28, 7.946, 16.73], [5.967, 2.836, 12.855], [9.966, 4.818, 15.085]]}, "structure_after_r2SCAN": {"cell_angstrom": [10.5, 10.5, 30.0], "elements": "O Si O O O Si Si Si Si O O Si O O O O Si O O O O O O Si O Si O O O O O Si O O O O Si O O Si O O Si O Si Si O O O Si Si Si Si O Si Si O Si O O O Si Si O O O O O O O O O O Hf O O O Hf Hf Hf O O O Hf O O O O Hf Hf Hf Hf O Hf Hf O O O O O Hf Hf O O O Hf Hf Hf O O O O O O O Hf O O O O O O O Hf O O Hf Hf Hf O O Hf O O O O Hf O O O O O O Hf O O Zr Zr O O Zr P O O O Zr Zr O O Zr O O P O O O O O O", "tags": "1001110111111100000110001101011101111010101110000101000111010000011100012222111221212111111121221122212122212222111211122112121221112211221122121111111111111111111111111", "positions_angstrom": [[2.851, 9.895, 12.389], [4.524, 10.298, 6.083], [1.972, 4.996, 6.629], [2.984, 10.486, 9.744], [4.26, 3.803, 11.132], [4.532, 2.636, 12.236], [3.104, 3.962, 7.199], [9.402, 5.216, 13.655], [5.975, 9.262, 11.387], [0.788, 8.339, 10.822], [5.882, 7.69, 15.163], [1.692, 2.249, 12.992], [4.395, 1.237, 11.413], [7.475, 3.006, 10.666], [4.598, 0.019, 7.721], [3.506, 0.895, 5.42], [0.924, 6.164, 7.094], [7.426, 4.479, 6.476], [9.435, 8.549, 8.793], [10.496, 5.86, 12.606], [6.762, 7.839, 11.502], [1.912, 10.171, 7.025], [0.801, 6.593, 8.663], [9.848, 1.529, 6.427], [1.067, 3.683, 12.7], [5.966, 6.367, 11.34], [3.828, 8.836, 5.859], [8.551, 1.581, 12.469], [4.62, 3.964, 6.532], [6.869, 0.05, 11.21], [2.126, 5.336, 10.897], [0.216, 7.836, 9.518], [3.237, 8.404, 8.378], [4.641, 6.231, 10.383], [3.691, 6.836, 16.496], [2.602, 5.705, 13.442], [2.926, 0.524, 11.237], [7.57, 10.186, 7.676], [5.596, 6.031, 12.848], [2.565, 8.672, 6.903], [3.477, 8.172, 14.318], [9.697, 3.078, 6.834], [7.594, 2.918, 12.295], [5.319, 9.322, 12.853], [3.839, 9.556, 13.595], [2.15, 1.126, 6.303], [9.974, 0.565, 7.74], [9.91, 5.659, 6.71], [6.497, 2.114, 7.063], [3.566, 4.98, 10.236], [7.138, 0.727, 6.493], [8.428, 0.214, 11.566], [8.919, 4.444, 7.182], [8.658, 4.427, 8.801], [4.135, 9.626, 9.006], [7.342, 4.288, 9.711], [5.19, 9.06, 10.017], [1.483, 5.223, 12.405], [6.092, 4.233, 8.678], [1.698, 1.515, 11.514], [2.488, 2.455, 7.199], [8.942, 10.105, 8.558], [6.124, 3.7, 7.135], [1.508, 7.546, 6.42], [8.492, 1.073, 5.648], [7.177, 5.554, 10.669], [9.048, 0.215, 10.074], [8.394, 6.43, 13.985], [3.309, 4.565, 8.664], [6.03, 0.002, 5.547], [0.724, 1.404, 5.57], [3.306, 2.524, 13.32], [4.102, 2.222, 22.521], [5.853, 3.339, 22.802], [0.606, 4.749, 22.321], [5.846, 4.71, 24.271], [10.32, 2.07, 16.913], [4.142, 9.862, 19.915], [7.658, 4.81, 20.203], [7.605, 0.756, 23.912], [7.603, 9.999, 22.33], [4.488, 8.553, 18.34], [2.352, 9.96, 24.284], [7.542, 10.047, 20.137], [7.6, 7.473, 22.513], [2.367, 9.229, 20.613], [9.311, 6.024, 20.647], [8.619, 9.036, 15.182], [0.49, -0.424, 20.21], [6.042, 7.208, 19.01], [0.593, 3.888, 16.53], [1.792, 1.005, 17.328], [4.091, 4.75, 22.321], [3.825, 4.636, 17.032], [9.356, 3.338, 22.805], [9.349, 4.712, 24.272], [5.968, 6.061, 20.603], [5.868, 3.516, 20.638], [9.358, 9.96, 24.282], [5.853, 9.961, 24.285], [5.85, 8.591, 22.812], [4.174, 4.85, 20.187], [4.1, 9.998, 22.328], [2.358, 9.267, 16.612], [0.605, 2.223, 22.523], [4.096, 6.001, 23.906], [2.353, 3.34, 22.809], [0.512, 4.779, 20.214], [0.604, 10.0, 22.324], [0.599, 7.474, 22.516], [5.856, 1.903, 24.332], [2.345, 7.153, 24.336], [3.187, 6.435, 19.534], [2.338, 2.789, 16.601], [7.643, 8.62, 18.775], [4.104, 0.753, 23.912], [10.372, 4.012, 18.426], [6.294, 9.998, 16.542], [6.039, 1.955, 16.81], [2.356, 1.902, 24.339], [5.851, 7.15, 24.334], [7.628, 3.292, 18.784], [0.88, 1.228, 19.098], [7.598, 6.003, 23.901], [4.621, 4.546, 15.302], [7.596, 4.749, 22.317], [9.386, 7.416, 19.183], [9.351, 8.591, 22.808], [0.605, 0.752, 23.912], [0.638, 6.392, 19.04], [5.824, 8.739, 20.622], [9.402, 2.195, 18.762], [7.607, 2.224, 22.518], [9.346, 7.153, 24.333], [9.17, 0.741, 20.204], [2.318, 3.924, 20.662], [2.349, 8.591, 22.809], [4.098, 7.474, 22.522], [3.417, 0.534, 18.464], [5.82, 0.697, 19.935], [2.35, 4.711, 24.283], [9.354, 1.903, 24.339], [0.216, -0.279, 16.42], [0.599, 6.005, 23.906], [10.984, 8.818, 18.724], [8.83, 9.647, 12.719], [9.664, 0.14, 14.494], [5.8, 2.372, 18.833], [9.422, 3.453, 20.656], [1.922, 5.288, 17.167], [4.546, 8.888, 16.187], [0.959, 8.939, 15.877], [7.863, 0.797, 17.995], [4.083, 3.356, 18.68], [8.429, 4.091, 12.966], [7.496, 8.102, 14.0], [4.277, 6.235, 14.363], [9.331, 8.781, 20.712], [0.775, 1.447, 14.046], [2.16, 7.262, 17.987], [7.807, 6.158, 18.649], [8.017, 1.08, 15.463], [7.059, 0.81, 16.628], [0.793, 9.144, 14.389], [4.12, -0.034, 14.889], [5.241, 5.483, 18.231], [0.61, 7.57, 16.406], [6.052, 2.765, 12.822], [10.082, 4.62, 14.995]]}, "run_times": ["melt and quench of 2 cells with the learned potential PET-MAD, 64 runs (169 atoms): 2,249 to 5,240 s each on 4 vCPUs (AMD EPYC, Intel Xeon).", "r²SCAN relaxation, 126 runs (169 atoms): 118 to 813 s each on 16 vCPUs (AMD EPYC, Intel Xeon).", "HSE06 single point, 3 runs (169 atoms): 500 to 731 s each on 16 vCPUs (AMD EPYC)."]}